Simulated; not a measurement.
{"formula": "TlGaSi3O8", "space_group": "P-1", "property": "electric field gradients and quadrupole couplings", "method": {"name": "r²SCAN", "program": "dft", "known_error": "In our tests on 74 crystals, 83 quadrupole couplings of various elements lay typically 10% from the measured ones, and within 25% four times in five, though small ones can be far off."}, "notes": ["The gradients are for atoms at rest. Vzz is the tensor's principal value of largest size. A coupling is the size of eQVzz/h, for the isotope's tabulated quadrupole moment Q (Stone, IAEA, INDC(NDS)-0833, 2021). A site's number counts its element's sites in the structure's order.", "Spin–orbit coupling is left out, which can move the gradients at and beside Tl. In our tests it moved some heavy elements' by next to nothing, and Bi's in Bi₂Se₃ by over half.", "We haven't compared a gradient at Tl with measurement, so the known error doesn't cover it.", "The remaining notes are on the crystal's structure and ground state.", "The gap in r²SCAN is typically 20 to 30% too narrow, by our tests.", "With spin–orbit coupling a gap in r²SCAN is usually too narrow, so it needn't be nearer the real one than the gap without."], "caution": "Some of these results are doubtful; see the notes after them.", "structure": {"cell": {"a": 7.313, "b": 7.746, "c": 8.091, "alpha": 110.57, "beta": 106.18, "gamma": 104.4}, "sites": [["Tl", "2i", 0.1585, 0.3011, 0.2767], ["Ga", "2i", 0.207, 0.8152, 0.2004], ["Si", "2i", 0.2395, 0.1952, 0.8173], ["Si", "2i", 0.3206, 0.6024, 0.8454], ["Si", "2i", 0.3466, 0.8356, 0.6044], ["O", "2i", 0.0331, 0.1415, 0.8546], ["O", "2i", 0.1833, 0.6459, 0.9656], ["O", "2i", 0.2395, 0.9968, 0.66], ["O", "2i", 0.2593, 0.7157, 0.3727], ["O", "2i", 0.2659, 0.3628, 0.7388], ["O", "2i", 0.2661, 0.6665, 0.673], ["O", "2i", 0.4066, 0.0605, 0.2901], ["O", "2i", 0.433, 0.2824, 0.0231]], "relaxed_in": "r²SCAN", "starting_structure": "a guess, made by putting other elements into another crystal's structure, and relaxing or resizing it with learned potentials"}, "values": {"sites": {"Tl": {"Vzz_1e21_V_per_m2": -9.32, "asymmetry": 0.68}, "Ga": {"Vzz_1e21_V_per_m2": -2.55, "asymmetry": 0.25, "Vzz_axis": "at 20° to its shortest bond (to O)", "isotope": "69Ga", "quadrupole_coupling_size_MHz": 10.5, "highest_NQR_line_MHz": 5.33}, "Si1": {"Vzz_1e21_V_per_m2": 1.72, "asymmetry": 0.89}, "Si2": {"Vzz_1e21_V_per_m2": -1.5, "asymmetry": 0.62}, "Si3": {"Vzz_1e21_V_per_m2": -2.27, "asymmetry": 0.71}, "O1": {"Vzz_1e21_V_per_m2": 7.59, "asymmetry": 0.43, "isotope": "17O", "quadrupole_coupling_size_MHz": 4.7, "highest_NQR_line_MHz": 1.36}, "O2": {"Vzz_1e21_V_per_m2": 7.96, "asymmetry": 0.26, "isotope": "17O", "quadrupole_coupling_size_MHz": 4.93, "highest_NQR_line_MHz": 1.46}, "O3": {"Vzz_1e21_V_per_m2": 8.98, "asymmetry": 0.09, "isotope": "17O", "quadrupole_coupling_size_MHz": 5.56, "highest_NQR_line_MHz": 1.66}, "O4": {"Vzz_1e21_V_per_m2": 7.63, "asymmetry": 0.65, "isotope": "17O", "quadrupole_coupling_size_MHz": 4.73, "highest_NQR_line_MHz": 1.33}, "O5": {"Vzz_1e21_V_per_m2": 8.09, "asymmetry": 0.41, "isotope": "17O", "quadrupole_coupling_size_MHz": 5.01, "highest_NQR_line_MHz": 1.46}, "O6": {"Vzz_1e21_V_per_m2": 8.54, "asymmetry": 0.1, "isotope": "17O", "quadrupole_coupling_size_MHz": 5.29, "highest_NQR_line_MHz": 1.58}, "O7": {"Vzz_1e21_V_per_m2": 7.9, "asymmetry": 0.45, "isotope": "17O", "quadrupole_coupling_size_MHz": 4.89, "highest_NQR_line_MHz": 1.42}, "O8": {"Vzz_1e21_V_per_m2": 8.89, "asymmetry": 0.15, "isotope": "17O", "quadrupole_coupling_size_MHz": 5.5, "highest_NQR_line_MHz": 1.64}}}, "ground_state": {"method": "r²SCAN", "program": "dft", "energy_above_hull_meV_per_atom": 0, "magnetic_order": "none"}, "notes_on_the_results": {"notes": ["By Löwdin's projections, Ga's p orbital along the axis of Vzz holds 0.42 electrons, and the two across it 0.40 each on average. These counts move charge from anions to cations, so they compare only between sites with like neighbours, and to about 0.03 electron. In our tests an imbalance of under 0.2 electron followed the gradient poorly.", "Where the asymmetry is near 1, Vzz's sign and axis say little."]}, "run_times": {"this_property": ["r²SCAN single point with electric field gradients (26 atoms, 120 k-points): 8 s on 16 vCPUs (AMD EPYC).", "r²SCAN single point (26 atoms, 120 k-points): 14 s on 16 vCPUs (AMD EPYC).", "Together these used 5.9 vCPU-minutes."]}}